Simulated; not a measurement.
{"formula": "Ag4SeS", "space_group": "P4mm", "property": "refractive index and optical absorption", "method": {"name": "r²SCAN by independent particles, moved to HSE06's gap, without excitons, local fields, phonons or spin–orbit coupling", "program": "dft", "known_error": "In our tests on 54 crystals with direct gaps over 1.2 eV, it missed the refractive index measured below the gap by 3% on average, while Abbe numbers were about a quarter too high, and absorption near the edge was often only half the measured."}, "notes": ["Local fields would lower the index and the absorption most for light polarised perpendicular to its layers. In our tests on four layered semiconductors, that index less the one within the layers was 0.2 to 0.6 too high, so a large birefringence may be half the real one, and a small one many times too small or of the wrong sign.", "The onsets share the error of HSE06's gap. In our tests on 80 compounds of Cu or Ag, HSE06 missed the measured gap by 0.35 eV on average, and was usually too narrow.", "The remaining notes are on the crystal's structure and ground state.", "r²SCAN puts Cu's and Ag's filled d levels too high, so such a compound's gap is typically 0.6 to 1.1 eV too narrow, and can close."], "values": {"refractive_index_at_long_wavelengths": 2.72, "electronic_permittivity": 7.42, "refractive_index_at_589_nm": 3.12, "refractive_index_at_589_nm_by_polarisation": {"across c": 3.25, "along c": 2.85}, "birefringence_at_long_wavelengths": 0.185, "birefringence_at_589_nm": 0.395, "abbe_number": null, "onset_of_direct_absorption_at_1_per_μm_eV": 2.45, "onset_above_band_gap_eV": 1.22, "onset_of_direct_absorption_at_10_per_μm_eV": 2.56, "direct_absorption_at_589_nm_per_μm": 0, "efficiency_of_an_ideal_solar_cell_0.5_μm_thick_by_direct_absorption_percent": 5.6}, "structure": {"cell": {"a": 5.831, "c": 4.154}, "sites": [["Ag", "4d", 0.2517, 0.2517, 0], ["Se", "1a", 0, 0, 0.3566], ["S", "1b", 0.5, 0.5, 0.678]], "relaxed_in": "r²SCAN", "starting_structure": "a calculated one from the Open Quantum Materials Database"}, "ground_state": {"method": "r²SCAN", "program": "dft", "energy_above_hull_meV_per_atom": 16, "magnetic_order": "none"}, "notes_on_the_results": {"notes": ["Every transition is moved up by 0.58 eV, which makes the least direct gap 2.45 eV, as in HSE06. The band gap in HSE06 is 1.23 eV, and without phonons nothing is absorbed between the two.", "The transition across r²SCAN's least direct gap, at Γ, is allowed: its Kane energy 2|p|²/m is 7.04 eV, as a mean over polarisations (11 across c and 0.00 along c). That is summed over the 2 transitions within about 0.03 eV of the lowest.", "Some polarisation reaches 1 per μm at 2.45 eV, and at 2.94 eV all of them do, a spread of 0.49 eV. By axis, it is first reached at 2.45 eV across c and 2.94 eV along c.", "Up to 9 eV, the mean ε₂, smoothed, has a peak of 12 at 4.4 eV.", "The mean index rises by 0.7746 from 656 to 486 nm, for an Abbe number of 2.7, which doesn't count, since the crystal absorbs at or near those wavelengths.", "Sunlight (AM1.5G) offers 38.7 mA/cm² above the band gap of 1.23 eV, of which a film 500 nm thick on a mirror, with no reflection at its front, absorbs 6.8 by direct transitions. With only the radiative loss of a perfect absorber with that gap, a film's efficiency would be 5.6%. With so indirect a gap a real film also absorbs with a phonon's help, as silicon does, and could be far more efficient.", "The remaining notes are on the crystal's structure and ground state.", "The crystal's relaxation began in space group P1 with 6 atoms in the primitive cell, and ended within 0.03 Å of the higher symmetry of space group P4mm."]}, "run_times": {"this_property": ["HSE06 single point with band energies (6 atoms, 112 k-points, bands at 4 k-points): 37 s on 16 vCPUs (AMD EPYC).", "HSE06 single point (6 atoms, 112 k-points): 78 s on 16 vCPUs (AMD EPYC).", "r²SCAN single point with independent-particle optics, 2 runs (6 atoms, 216 k-points): 44 s (1 k-point for the optics, 11 empty bands) and 21 min (27 empty bands) on 4 vCPUs (AMD EPYC).", "Together these used 2.0 vCPU-hours."]}}